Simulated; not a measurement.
{"fragment": "MoOBr4", "formula": "MoOBr4", "face": "tetragonal MoSi₂(112)", "about": "Part of a network of reactions for the thermal atomic layer deposition of MoSi2 on itself. The slab was cut from the crystal at rev-vdW-DF2's lattice (a = 3.215, c = 7.867 Å), and is 8.3 Å thick, with its lowest 57% of atoms held and Si outermost. In rev-vdW-DF2 it had the lowest surface energy of 19 endings of 9 low-index faces that aren't polar, each in its smallest cell, at chemical potentials midway between those of the film's equilibria with its two neighbouring solids. In rev-vdW-DF2's tests of this slab with Cl, CO and an adatom, a finer k-mesh than the energies' moved an energy of adsorption by up to 0.02 eV (1.8%), a wider cell (where the site was the same) by 0.03 eV (2.3%), and more held layers by 0.09 eV (7.4%), where the percentages are of those energies' mean size. Its outer atoms shift off their symmetric places, in patterns that lie within 0.02 eV a cell of one another. The film is taken to be this form of the crystal, though it may grow in another, or be amorphous.", "method": "Plane-wave PAW DFT. rev-vdW-DF2 made the structures and vibrations, from starts that learned potentials proposed, and r²SCAN+rVV10, optB88-vdW and RPBE are single points on those structures. optB88-vdW is close kin to rev-vdW-DF2, so their agreement shows little, and RPBE has no dispersion, so it binds large fragments too weakly. A star marks what is adsorbed. Each fragment is alone in its cell on a clean face, where a film that grows is crowded and rough. Energies are electronic, with no zero-point energy unless they say so. The slab is Mo24Si60, with its lowest 48 atoms held, in a cell of 1.24 nm² by 25 Å, with a dipole correction. Its k-mesh is 2×2 shifted for structures and 3×3 for energies, which are extrapolated from a Gaussian smearing of 0.2 eV. Each energy had a search for lower electronic states. rev-vdW-DF2's also tested for a magnet, and the other methods have spin only where it found one. Free molecules and solids were relaxed in rev-vdW-DF2 too, in cells and meshes of their own, and each method has one cutoff for them and the slab. Atoms count as bonded within 1.22 times the sum of their covalent radii plus 0.1 Å, and hollows of different stacking aren't told apart. Wavenumbers are with the slab held still, so by the reduced mass the stretch of a bond to one of its atoms is too low, by up to about half where that atom is much the lighter.", "search": "The learned potential PET-MAD relaxed 112 starts, which were made by docking it at random sites. It then tried 96 changes to the lowest. Another learned potential relaxed 144 more starts. DFT relaxed 5 of the proposed structures.", "known_errors": ["Against 9 binding energies of H, O and small molecules on Ru, Rh and Ir, derived from measurements, the mean absolute error was 0.33 eV (29% of the mean size) in rev-vdW-DF2, 0.49 (43%) in r²SCAN+rVV10, 0.33 (29%) in optB88-vdW and 0.29 (25%) in RPBE. In rev-vdW-DF2, all of them were too strong. RPBE's error is mostly that of NH₃ and two alkanes, which it binds too weakly or not at all. In rev-vdW-DF2, 7 differences between them of over 0.2 eV (0.61 on average) were 25% off, and 100% had the right sign. So rev-vdW-DF2 missed our pass mark (0.2 eV and 25%, with differences under 50% off and 85% right in sign). Trends between faces are barely tested. No measured case had a halogen, a precursor or a large ligand, or was on Mo or a compound.", "In all 26 whole reactions that were checked against tabulated enthalpies (of metal halides, carbonyls and RuO₄), all four methods put the way from the gaseous precursor to the film too far uphill, by a mean 1.6 to 1.9 eV a molecule (47% to 57% of the mean size). Their spread doesn't show this error, and how it's shared among the steps is unknown.", "A random 75 early fragments were searched again, about three times as hard and from another seed. In rev-vdW-DF2 that found a state over 0.1 eV lower (3% of a mean formation energy) in 6 of them, by at most 0.8 eV. The larger ones among them had had about 50 to 65 starts on PET-MAD, where later ones have 112."], "first_starts_that_became_something_else_on_PET-MAD": {"MoOBr3* + Br*": 38, "MoOBr2* + 2 Br*": 15, "MoBr2* + 2 Br* + O*": 3, "MoOBr* + 3 Br*": 2, "others": 1}, "adsorption_energy_eV": {"reaction": "MoOBr4(g) → MoOBr4*", "rev-vdW-DF2": -3.45, "r²SCAN+rVV10": -3.99, "optB88-vdW": -3.56, "RPBE": -1.87, "range": "2.12 eV, 66% of their mean size (0.54 eV without RPBE)", "signs": "agree"}, "formation_energy_eV": {"reaction": "Mo(solid) + 4 HBr(g) + H2O(g) → MoOBr4* + 3 H2(g)", "rev-vdW-DF2": -4.49, "r²SCAN+rVV10": -4.95, "optB88-vdW": -4.97, "RPBE": -2.82, "range": "2.15 eV, 50% of their mean size (0.48 eV without RPBE)", "signs": "agree"}, "desorption": {"about": "Whole, by detailed balance with an ideal gas, assuming that every collision sticks with no barrier, on 15 sites a nm². It may react sooner. The adsorbate's atoms vibrate harmonically on a rigid slab, with imaginary modes and those under 50 cm⁻¹ raised to that, which understates the entropy of what is loosely bound.", "°C": [200, 300, 400], "rev-vdW-DF2_zero_point_change_on_adsorbing_eV": 0.0, "free_energy_of_adsorption_at_10_Pa_eV": {"rev-vdW-DF2": [-2.06, -1.78, -1.5], "r²SCAN+rVV10": [-2.6, -2.32, -2.05], "optB88-vdW": [-2.16, -1.88, -1.61], "RPBE": [-0.47, -0.2, 0.08]}, "log10_rate_constant_per_s": {"rev-vdW-DF2": [-18.3, -12.1, -7.7], "r²SCAN+rVV10": [-24.1, -16.9, -11.8], "optB88-vdW": [-19.5, -13.0, -8.5], "RPBE": [-1.5, 1.8, 4.1], "range": [22.6, 18.7, 15.9], "range_without_RPBE": [5.8, 4.8, 4.1]}}, "in_rev-vdW-DF2": {"bonded": "Mo to 1 Mo and 3 Si; Br to 1 Si (×3); O to 1 Si", "bonds_to_the_slab_Å": {"Mo1–Si(s)": [2.53, 3.17, 3.18], "Mo1–Mo(s)": [3.32], "Br2–Si(s)": [2.49], "Br3–Si(s)": [2.37], "Br4–Si(s)": [2.35], "O6–Si(s)": [1.66]}, "own_bonds_Å": {"Mo1–Br2": 2.65, "Mo1–Br3": 2.7, "Mo1–Br4": 2.75, "Mo1–Br5": 2.54, "Mo1–O6": 1.94}, "bader_charge_e": -1.97, "bader_charges_e": {"Mo1": 1.29, "Br2": -0.44, "Br3": -0.55, "Br4": -0.53, "Br5": -0.43, "O6": -1.31}, "work_function_eV": {"clean": 4.58, "with_it": 5.46}, "d_band_centre_of_the_bonded_atoms_when_clean_eV": -0.28, "moment_of_the_cell_μB": 1.09, "largest_move_of_a_slab_atom_Å": 1.15, "wavenumbers_cm-1": "41 48 49 59 66 86 89 108 122 142 152 166 180 188 225 234 436 625", "poses_and_their_eV_above_it_on_the_structures_mesh": [["Mo to 1 Mo and 3 Si; Br to 1 Si (×3); O to 1 Si", 0.0], ["Mo to 1 Si; Br to 1 Si (×3)", 0.31]], "structure_Å": "Mo1 0.00 0.00 1.84; Br2 -0.26 2.60 2.33; Br3 2.63 0.10 2.44; Br4 -0.10 -2.70 2.36; Br5 -0.21 -0.01 4.37; O6 -1.92 -0.23 1.71; Mo(s) 0.77 -1.23 -1.15; Si(s) -0.09 1.10 -0.43; Si(s) 2.63 0.20 0.07; Si(s) -2.80 0.11 0.35; Si(s) -0.68 3.50 0.05; Si(s) -0.51 -3.03 0.07"}, "doubts": ["Some of these results are doubtful; see the notes after them."], "notes_on_the_results": {"doubts": ["It moves an atom of the slab by 1.15 Å, so it doesn't simply lie on the face as that was cut.", "In DFT 2 of its 5 starts didn't stay whole, and the lowest of those became MoOBr* + 3 Br*, so this minimum may be a high and short-lived one, whose energy is no guide to how strongly the face binds it."]}, "run_times": ["a search for a fragment's poses with the learned potential PET-MAD (90 atoms): 840 s on 16 vCPUs (AMD EPYC).", "relaxations with a learned potential, and not DFT (90 atoms): 26 s on one shared H100.", "rev-vdW-DF2 relaxation of a slab, 6 runs (84 to 90 atoms): 23 to 880 s each on 16 vCPUs (AMD EPYC).", "rev-vdW-DF2 single point on a slab, with a search for lower electronic states, 3 runs (84 to 90 atoms): 16 to 341 s each on 16 vCPUs (AMD EPYC).", "r²SCAN+rVV10 single point on a slab, with a search for lower electronic states, 2 runs (84 to 90 atoms): 92 to 329 s each on 16 vCPUs (AMD EPYC).", "optB88-vdW single point on a slab, with a search for lower electronic states, 2 runs (84 to 90 atoms): 29 to 218 s each on 16 vCPUs (AMD EPYC).", "RPBE single point on a slab, with a search for lower electronic states, 2 runs (84 to 90 atoms): 41 to 182 s each on 16 vCPUs (AMD EPYC).", "rev-vdW-DF2 force constants of an adsorbate by finite differences in the DFT code (90 atoms): 941 s on 16 vCPUs (AMD EPYC)."]}